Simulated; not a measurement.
{"series": "H replaced by I (1 for each (1×1) cell), on H-ended (111) faces of the class: group IV", "what_changes": "the material, and with it the slab's cell and thickness", "about": "These values are gathered from the members' own records, and the series may have further members that aren't given here. A pair of members is compared in the methods that have both. The methods disagree on it if two put it in opposite orders, each by more than any stated margin, and it's otherwise too close to tell if one is within that margin. Signs are counted likewise. A percentage is null where the mean size is within the margin. Agreement between methods doesn't show that they're right.", "quantities": [{"quantity": "the mean energy of H(surface) + HI(g) → I(surface) + H₂(g), in eV", "methods_and_checks": ["r²SCAN+rVV10, on the lowest structures that a search on learned potentials and DFT's relaxations found. A mean or a change counts from the starting surface. RPBE, rev-vdW-DF2 and HSE06 are single points on the r²SCAN+rVV10 structures and lattice, and of those only rev-vdW-DF2 has dispersion. The cell keeps the untreated lattice, so a modified layer can be strained. Energies have no zero-point, thermal or spin–orbit terms, and none is a barrier. Against measurements, r²SCAN+rVV10 overbound atoms on metals by a mean 12% of their bonds (28% for halogens), where RPBE erred by 5%, and its shifts of levels were off by 38%. Both missed our marks. No binding energy was checked on a semiconductor."], "members": [{"member": "Ge(111), with one H on each top Ge atom, at 7.2 per nm²", "note": "The added atoms lie on the surface, and break none of its back bonds.", "r²SCAN+rVV10": -0.83, "RPBE": -0.38, "rev-vdW-DF2": -0.83, "HSE06": -0.52}, {"member": "Si(111), with one H on each top Si atom, at 7.8 per nm²", "note": "The added atoms lie on the surface, and break none of its back bonds.", "r²SCAN+rVV10": -0.68, "RPBE": -0.19, "rev-vdW-DF2": -0.67, "HSE06": -0.37}], "agreement": {"margin": 0.03, "all methods": {"on_each_member's_sign": {"agree": 2, "disagree": 0}, "on_each_pair's_order": {"agree": 1, "disagree": 0}}, "RPBE against r²SCAN+rVV10": {"on_each_member's_sign": {"agree": 2, "disagree": 0}, "on_each_pair's_order": {"agree": 1, "disagree": 0}, "mean_difference": 0.47, "mean_absolute_difference_as_percent_of_the_mean_size": 62.3, "mean_absolute_difference_in_changes_between_members_as_percent_of_their_mean_size": 26.7}, "rev-vdW-DF2 against r²SCAN+rVV10": {"on_each_member's_sign": {"agree": 2, "disagree": 0}, "on_each_pair's_order": {"agree": 1, "disagree": 0}, "mean_difference": 0.005, "mean_absolute_difference_as_percent_of_the_mean_size": 0.7, "mean_absolute_difference_in_changes_between_members_as_percent_of_their_mean_size": 6.7}, "HSE06 against r²SCAN+rVV10": {"on_each_member's_sign": {"agree": 2, "disagree": 0}, "on_each_pair's_order": {"agree": 1, "disagree": 0}, "mean_difference": 0.31, "mean_absolute_difference_as_percent_of_the_mean_size": 41.1, "mean_absolute_difference_in_changes_between_members_as_percent_of_their_mean_size": 0.0}}}, {"quantity": "the rise of the vacuum level over the slab's inside, in eV", "methods_and_checks": ["r²SCAN+rVV10, on the lowest structures that a search on learned potentials and DFT's relaxations found. A mean or a change counts from the starting surface. RPBE, rev-vdW-DF2 and HSE06 are single points on the r²SCAN+rVV10 structures and lattice, and of those only rev-vdW-DF2 has dispersion. The cell keeps the untreated lattice, so a modified layer can be strained. Energies have no zero-point, thermal or spin–orbit terms, and none is a barrier. Against measurements, r²SCAN+rVV10 overbound atoms on metals by a mean 12% of their bonds (28% for halogens), where RPBE erred by 5%, and its shifts of levels were off by 38%. Both missed our marks. No binding energy was checked on a semiconductor."], "members": [{"member": "Ge(111), with one H on each top Ge atom, at 7.2 per nm²", "r²SCAN+rVV10": 0.76, "RPBE": 0.64, "rev-vdW-DF2": 0.66, "HSE06": 0.8}, {"member": "Si(111), with one H on each top Si atom, at 7.8 per nm²", "r²SCAN+rVV10": 0.34, "RPBE": 0.22, "rev-vdW-DF2": 0.27, "HSE06": 0.39}], "agreement": {"margin": 0.03, "all methods": {"on_each_member's_sign": {"agree": 2, "disagree": 0}, "on_each_pair's_order": {"agree": 1, "disagree": 0}}, "RPBE against r²SCAN+rVV10": {"on_each_member's_sign": {"agree": 2, "disagree": 0}, "on_each_pair's_order": {"agree": 1, "disagree": 0}, "mean_difference": -0.12, "mean_absolute_difference_as_percent_of_the_mean_size": 21.8, "mean_absolute_difference_in_changes_between_members_as_percent_of_their_mean_size": 0.0}, "rev-vdW-DF2 against r²SCAN+rVV10": {"on_each_member's_sign": {"agree": 2, "disagree": 0}, "on_each_pair's_order": {"agree": 1, "disagree": 0}, "mean_difference": -0.085, "mean_absolute_difference_as_percent_of_the_mean_size": 15.5, "mean_absolute_difference_in_changes_between_members_as_percent_of_their_mean_size": 7.1}, "HSE06 against r²SCAN+rVV10": {"on_each_member's_sign": {"agree": 2, "disagree": 0}, "on_each_pair's_order": {"agree": 1, "disagree": 0}, "mean_difference": 0.045, "mean_absolute_difference_as_percent_of_the_mean_size": 8.2, "mean_absolute_difference_in_changes_between_members_as_percent_of_their_mean_size": 2.4}}}]}